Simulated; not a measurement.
{"formula": "WRu3Ga2", "space_group": "P4/mmm", "property": "Bader charges", "method": {"name": "r²SCAN, with Bader's analysis of the density", "program": "our DFT code", "known_error": "In our tests on over 100 crystals, our DFT code's and VASP's mean charges of an element differed by 0.01 e in the median, and by about 0.3 e at most, in perchlorates, where our DFT code's match a calculation with all the electrons."}, "notes": ["A Bader charge is not an oxidation state: in a salt it's usually smaller, and in an alloy it also counts how the atoms share the space.", "Our own script averages the atoms' charges, and gives any maximum of the density on a bond between two like atoms of a non-metal or metalloid to those atoms.", "Electrons between the atoms, as in an electride, count as an atom's unless the density has a maximum there.", "The values leave out spin–orbit coupling."], "values": {"mean_charges_e": {"W": 0.83, "Ru": -0.64, "Ga": 0.54}, "mean_basin_volumes_Å3": {"W": 13.5, "Ru": 16.0, "Ga": 11.0}}, "structure": {"cell": {"a": 3.032, "c": 9.106}, "sites": [["W", "1a", 0, 0, 0], ["Ru", "1d", 0.5, 0.5, 0.5], ["Ru", "2h", 0.5, 0.5, 0.1703], ["Ga", "2g", 0, 0, 0.3432]], "relaxed_in": "r²SCAN", "starting_structure": "a calculated one from the Alexandria database"}, "ground_state": {"method": "r²SCAN", "program": "our DFT code", "energy_above_hull_meV_per_atom": 39, "magnetic_order": "none"}, "run_times": {"this_property": ["Our DFT code, r²SCAN single point with Bader charges (6 atoms, 1,024 k-points): 18 s on 4 vCPUs (AMD EPYC)."]}}